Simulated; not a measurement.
{"material": "amorphous Ba₀.₇Al₀.₃O₁.₁₅ on GaN", "family": "amorphous insulators on GaN and silicon carbide", "design": {"channel": "GaN", "host": "Ba", "guest": "Al", "share": 0.3, "nitrogen": 0}, "what": "one periodic stack of amorphous Ba₀.₇Al₀.₃O₁.₁₅ and GaN(0001), with two interfaces", "formula": "Al14Ba33Ga120H18N120O63", "method": "Quenched from the melt with the learned potential PET-MAD, and partly relaxed in r²SCAN with the channel's inner planes held. The barriers use this stack's line-up, HSE06 edges for the channel, and dielectric-dependent PBE0 edges for the vibrating glass. The channel is two mirrored halves, whose backs are capped with hydrogen and face each other across a gap.", "check_against_measurements": {"summary": "Barriers for holes were compared with 18 photoemission values from three groups, mostly of simple oxides on GaN. A change of insulator within one group's values was 0.63 eV off, against 1.03 eV for predicting no change, but among the metal oxides alone it was hardly better than predicting no change. Barriers for electrons failed the same check (1.6 eV off, no better than no change), and oxynitrides, the interface's own dipole and the other properties are unchecked.", "properties": {"barrier for holes": {"bar": "missed, with an error in a change of 0.63 eV, where 0.5 was allowed and predicting no change gives 1.03", "least_change_taken_as_resolved": "0.65 eV"}}, "failed": {"barrier for electrons": "an error in a change of 1.63 eV, against a bar of 0.50 and 1.60 for predicting no change"}}, "known_limit": "Against 12 measured cases on GaN and SiC, ten of this method's conduction edges were within about 0.8 eV, as often high as low. MgO's was about 3 eV too low, and that of an oxide of Al and Ti 1.5 eV too high. So a change in the barrier for electrons between insulators was no better than predicting none.", "caveats": ["By our own rule, a cell is partly crystallised if its cations' strongest Bragg peak is over half a perfect crystal's. Glassy ones have 0.15 to 0.4 of it, and some lie between.", "The hybrid's gaps of these glasses can miss those of real films by about 2 eV either way. Silica's is 9.9 eV against a measured 8.9 (Afanas'ev and Stesmans, 2000), and MgO's barriers on GaN are 2.3 eV for holes and 0.1 for electrons, against a measured 1.2 and 2.8 (Supardan and colleagues, 2019)."], "quench_ps": 13.8, "partly_crystallised": false, "strongest_bragg_peak_of_the_cations": 0.233, "barriers_ev": {"electrons": 1.167, "holes": 0.407}, "r2scan_gap_at_one_k_point_ev": 1.739, "largest_force_left_ev_angstrom": 0.167, "structure_from_learned_potential": {"lattice_angstrom": [[9.567, 5.524, 0.0], [-9.567, 5.524, 0.0], [0.0, 0.0, 50.221]], "sites_fractional": [["Ga", 0.0035, 0.5028, 0.5575], ["Ga", 0.1647, 0.8391, 0.562], ["Ga", 0.0008, 0.0002, 0.5513], ["Ga", 0.17, 0.3376, 0.5604], ["Ga", 0.3333, 0.682, 0.5592], ["Ga", 0.338, 0.1682, 0.5615], ["Ga", 0.5001, 0.5117, 0.5627], ["Ga", 0.6702, 0.837, 0.5572], ["Ga", 0.5111, 0.0044, 0.5593], ["Ga", 0.6688, 0.3381, 0.5504], ["Ga", 0.8279, 0.6623, 0.5615], ["Ga", 0.842, 0.176, 0.5567], ["N", 0.163, 0.6744, 0.5458], ["N", 0.3392, 0.0024, 0.5478], ["N", 0.1714, 0.1695, 0.547], ["N", 0.3333, 0.5074, 0.5477], ["N", 0.5057, 0.8393, 0.545], ["N", 0.5006, 0.3406, 0.5473], ["N", 0.6667, 0.6678, 0.5465], ["N", 0.8372, 0.007, 0.5442], ["N", 0.6731, 0.1725, 0.5446], ["N", 0.8368, 0.504, 0.545], ["N", 0.9942, 0.8296, 0.5461], ["N", 0.0074, 0.3381, 0.5447], ["Ga", 0.1669, 0.6684, 0.5073], ["Ga", 0.3337, 0.9995, 0.5083], ["Ga", 0.1693, 0.1694, 0.5068], ["Ga", 0.3338, 0.5018, 0.5082], ["Ga", 0.5001, 0.8336, 0.5067], ["Ga", 0.4974, 0.3347, 0.507], ["Ga", 0.6665, 0.6658, 0.5077], ["Ga", 0.8322, 0.0003, 0.5055], ["Ga", 0.6667, 0.1651, 0.5056], ["Ga", 0.8362, 0.5029, 0.506], ["Ga", 0.9995, 0.8301, 0.5068], ["Ga", 0.0017, 0.3344, 0.5065], ["N", 0.0, 0.5, 0.4942], ["N", 0.1667, 0.8333, 0.4942], ["N", 0.0, 0.0, 0.4942], ["N", 0.1667, 0.3333, 0.4942], ["N", 0.3333, 0.6667, 0.4942], ["N", 0.3333, 0.1667, 0.4942], ["N", 0.5, 0.5, 0.4942], ["N", 0.6667, 0.8333, 0.4942], ["N", 0.5, 0.0, 0.4942], ["N", 0.6667, 0.3333, 0.4942], ["N", 0.8333, 0.6667, 0.4942], ["N", 0.8333, 0.1667, 0.4942], ["Ga", 0.0, 0.5, 0.4552], ["Ga", 0.1667, 0.8333, 0.4552], ["Ga", 0.0, 0.0, 0.4552], ["Ga", 0.1667, 0.3333, 0.4552], ["Ga", 0.3333, 0.6667, 0.4552], ["Ga", 0.3333, 0.1667, 0.4552], ["Ga", 0.5, 0.5, 0.4552], ["Ga", 0.6667, 0.8333, 0.4552], ["Ga", 0.5, 0.0, 0.4552], ["Ga", 0.6667, 0.3333, 0.4552], ["Ga", 0.8333, 0.6667, 0.4552], ["Ga", 0.8333, 0.1667, 0.4552], ["N", 0.1667, 0.6667, 0.4425], ["N", 0.3333, 1.0, 0.4425], ["N", 0.1667, 0.1667, 0.4425], ["N", 0.3333, 0.5, 0.4425], ["N", 0.5, 0.8333, 0.4425], ["N", 0.5, 0.3333, 0.4425], ["N", 0.6667, 0.6667, 0.4425], ["N", 0.8333, 1.0, 0.4425], ["N", 0.6667, 0.1667, 0.4425], ["N", 0.8333, 0.5, 0.4425], ["N", 0.0, 0.8333, 0.4425], ["N", 1.0, 0.3333, 0.4425], ["Ga", 0.1667, 0.6667, 0.4035], ["Ga", 0.3333, 1.0, 0.4035], ["Ga", 0.1667, 0.1667, 0.4035], ["Ga", 0.3333, 0.5, 0.4035], ["Ga", 0.5, 0.8333, 0.4035], ["Ga", 0.5, 0.3333, 0.4035], ["Ga", 0.6667, 0.6667, 0.4035], ["Ga", 0.8333, 1.0, 0.4035], ["Ga", 0.6667, 0.1667, 0.4035], ["Ga", 0.8333, 0.5, 0.4035], ["Ga", 0.0, 0.8333, 0.4035], ["Ga", 1.0, 0.3333, 0.4035], ["N", 0.0, 0.5, 0.3908], ["N", 0.1667, 0.8333, 0.3908], ["N", 0.0, 0.0, 0.3908], ["N", 0.1667, 0.3333, 0.3908], ["N", 0.3333, 0.6667, 0.3908], ["N", 0.3333, 0.1667, 0.3908], ["N", 0.5, 0.5, 0.3908], ["N", 0.6667, 0.8333, 0.3908], ["N", 0.5, 0.0, 0.3908], ["N", 0.6667, 0.3333, 0.3908], ["N", 0.8333, 0.6667, 0.3908], ["N", 0.8333, 0.1667, 0.3908], ["Ga", 0.0, 0.5, 0.3518], ["Ga", 0.1667, 0.8333, 0.3518], ["Ga", 0.0, 0.0, 0.3518], ["Ga", 0.1667, 0.3333, 0.3518], ["Ga", 0.3333, 0.6667, 0.3518], ["Ga", 0.3333, 0.1667, 0.3518], ["Ga", 0.5, 0.5, 0.3518], ["Ga", 0.6667, 0.8333, 0.3518], ["Ga", 0.5, 0.0, 0.3518], ["Ga", 0.6667, 0.3333, 0.3518], ["Ga", 0.8333, 0.6667, 0.3518], ["Ga", 0.8333, 0.1667, 0.3518], ["N", 0.1667, 0.6667, 0.3391], ["N", 0.3333, 1.0, 0.3391], ["N", 0.1667, 0.1667, 0.3391], ["N", 0.3333, 0.5, 0.3391], ["N", 0.5, 0.8333, 0.3391], ["N", 0.5, 0.3333, 0.3391], ["N", 0.6667, 0.6667, 0.3391], ["N", 0.8333, 1.0, 0.3391], ["N", 0.6667, 0.1667, 0.3391], ["N", 0.8333, 0.5, 0.3391], ["N", 0.0, 0.8333, 0.3391], ["N", 1.0, 0.3333, 0.3391], ["H", 0.3333, 1.0, 0.3188], ["H", 0.1667, 0.1667, 0.3188], ["H", 0.3333, 0.5, 0.3188], ["H", 0.5, 0.8333, 0.3188], ["H", 0.6667, 0.6667, 0.3188], ["H", 0.6667, 0.1667, 0.3188], ["H", 0.8333, 0.5, 0.3188], ["H", 0.0, 0.8333, 0.3188], ["H", 1.0, 0.3333, 0.3188], ["Ga", 0.9985, 0.4995, 0.9982], ["Ga", 0.1625, 0.8273, 0.9968], ["Ga", 0.9957, 0.9935, 0.9985], ["Ga", 0.1718, 0.3317, 0.0062], ["Ga", 0.3336, 0.6636, 0.9968], ["Ga", 0.3321, 0.1752, 0.9986], ["Ga", 0.5219, 0.5013, 0.0009], ["Ga", 0.6641, 0.8346, 0.0012], ["Ga", 0.4936, 0.0051, 0.9985], ["Ga", 0.6687, 0.3367, 0.0087], ["Ga", 0.812, 0.6511, 0.0003], ["Ga", 0.8369, 0.1651, 0.0], ["N", 0.1674, 0.663, 0.0115], ["N", 0.3253, 0.0023, 0.0115], ["N", 0.1602, 0.1594, 0.0134], ["N", 0.3437, 0.4985, 0.0112], ["N", 0.4954, 0.8363, 0.0114], ["N", 0.4992, 0.3296, 0.0149], ["N", 0.664, 0.6736, 0.0157], ["N", 0.834, 0.9998, 0.0134], ["N", 0.6697, 0.1677, 0.0126], ["N", 0.8368, 0.5015, 0.0146], ["N", 0.99, 0.8222, 0.0103], ["N", 0.0035, 0.3341, 0.0123], ["Ga", 0.1674, 0.667, 0.0505], ["Ga", 0.3316, 0.9997, 0.0506], ["Ga", 0.1655, 0.1636, 0.0523], ["Ga", 0.3366, 0.5026, 0.0516], ["Ga", 0.499, 0.8335, 0.0508], ["Ga", 0.4975, 0.3325, 0.0534], ["Ga", 0.6671, 0.6682, 0.0532], ["Ga", 0.834, 0.9995, 0.0517], ["Ga", 0.6665, 0.164, 0.0523], ["Ga", 0.8364, 0.5028, 0.0531], ["Ga", 0.9993, 0.8319, 0.0503], ["Ga", 0.999, 0.3338, 0.052], ["N", 0.0, 0.5, 0.0645], ["N", 0.1667, 0.8333, 0.0645], ["N", 0.0, 0.0, 0.0645], ["N", 0.1667, 0.3333, 0.0645], ["N", 0.3333, 0.6667, 0.0645], ["N", 0.3333, 0.1667, 0.0645], ["N", 0.5, 0.5, 0.0645], ["N", 0.6667, 0.8333, 0.0645], ["N", 0.5, 0.0, 0.0645], ["N", 0.6667, 0.3333, 0.0645], ["N", 0.8333, 0.6667, 0.0645], ["N", 0.8333, 0.1667, 0.0645], ["Ga", 0.0, 0.5, 0.1034], ["Ga", 0.1667, 0.8333, 0.1034], ["Ga", 0.0, 0.0, 0.1034], ["Ga", 0.1667, 0.3333, 0.1034], ["Ga", 0.3333, 0.6667, 0.1034], ["Ga", 0.3333, 0.1667, 0.1034], ["Ga", 0.5, 0.5, 0.1034], ["Ga", 0.6667, 0.8333, 0.1034], ["Ga", 0.5, 0.0, 0.1034], ["Ga", 0.6667, 0.3333, 0.1034], ["Ga", 0.8333, 0.6667, 0.1034], ["Ga", 0.8333, 0.1667, 0.1034], ["N", 0.1667, 0.6667, 0.1162], ["N", 0.3333, 1.0, 0.1162], ["N", 0.1667, 0.1667, 0.1162], ["N", 0.3333, 0.5, 0.1162], ["N", 0.5, 0.8333, 0.1162], ["N", 0.5, 0.3333, 0.1162], ["N", 0.6667, 0.6667, 0.1162], ["N", 0.8333, 1.0, 0.1162], ["N", 0.6667, 0.1667, 0.1162], ["N", 0.8333, 0.5, 0.1162], ["N", 0.0, 0.8333, 0.1162], ["N", 1.0, 0.3333, 0.1162], ["Ga", 0.1667, 0.6667, 0.1551], ["Ga", 0.3333, 1.0, 0.1551], ["Ga", 0.1667, 0.1667, 0.1551], ["Ga", 0.3333, 0.5, 0.1551], ["Ga", 0.5, 0.8333, 0.1551], ["Ga", 0.5, 0.3333, 0.1551], ["Ga", 0.6667, 0.6667, 0.1551], ["Ga", 0.8333, 1.0, 0.1551], ["Ga", 0.6667, 0.1667, 0.1551], ["Ga", 0.8333, 0.5, 0.1551], ["Ga", 0.0, 0.8333, 0.1551], ["Ga", 1.0, 0.3333, 0.1551], ["N", 0.0, 0.5, 0.1679], ["N", 0.1667, 0.8333, 0.1679], ["N", 0.0, 0.0, 0.1679], ["N", 0.1667, 0.3333, 0.1679], ["N", 0.3333, 0.6667, 0.1679], ["N", 0.3333, 0.1667, 0.1679], ["N", 0.5, 0.5, 0.1679], ["N", 0.6667, 0.8333, 0.1679], ["N", 0.5, 0.0, 0.1679], ["N", 0.6667, 0.3333, 0.1679], ["N", 0.8333, 0.6667, 0.1679], ["N", 0.8333, 0.1667, 0.1679], ["Ga", 0.0, 0.5, 0.2069], ["Ga", 0.1667, 0.8333, 0.2069], ["Ga", 0.0, 0.0, 0.2069], ["Ga", 0.1667, 0.3333, 0.2069], ["Ga", 0.3333, 0.6667, 0.2069], ["Ga", 0.3333, 0.1667, 0.2069], ["Ga", 0.5, 0.5, 0.2069], ["Ga", 0.6667, 0.8333, 0.2069], ["Ga", 0.5, 0.0, 0.2069], ["Ga", 0.6667, 0.3333, 0.2069], ["Ga", 0.8333, 0.6667, 0.2069], ["Ga", 0.8333, 0.1667, 0.2069], ["N", 0.1667, 0.6667, 0.2196], ["N", 0.3333, 1.0, 0.2196], ["N", 0.1667, 0.1667, 0.2196], ["N", 0.3333, 0.5, 0.2196], ["N", 0.5, 0.8333, 0.2196], ["N", 0.5, 0.3333, 0.2196], ["N", 0.6667, 0.6667, 0.2196], ["N", 0.8333, 1.0, 0.2196], ["N", 0.6667, 0.1667, 0.2196], ["N", 0.8333, 0.5, 0.2196], ["N", 0.0, 0.8333, 0.2196], ["N", 1.0, 0.3333, 0.2196], ["H", 0.3333, 1.0, 0.2399], ["H", 0.1667, 0.1667, 0.2399], ["H", 0.3333, 0.5, 0.2399], ["H", 0.5, 0.8333, 0.2399], ["H", 0.6667, 0.6667, 0.2399], ["H", 0.6667, 0.1667, 0.2399], ["H", 0.8333, 0.5, 0.2399], ["H", 0.0, 0.8333, 0.2399], ["H", 1.0, 0.3333, 0.2399], ["Ba", 0.7719, 0.0895, 0.87], ["Ba", 0.0214, 0.9445, 0.8623], ["O", 0.994, 0.4734, 0.5934], ["O", 0.763, 0.8583, 0.8444], ["O", 0.6855, 0.8348, 0.9649], ["O", 0.2698, 0.3089, 0.7669], ["O", 0.1152, 0.0577, 0.7963], ["O", 0.494, 0.5233, 0.5991], ["Ba", 0.1103, 0.8197, 0.691], ["Ba", 0.8304, 0.7343, 0.9266], ["O", 0.8413, 0.2303, 0.8213], ["Al", 0.8267, 0.9899, 0.9518], ["O", 0.2503, 0.7666, 0.6537], ["Ba", 0.4471, 0.5281, 0.6913], ["O", 0.0889, 0.1809, 0.8781], ["O", 0.8747, 0.1735, 0.7031], ["Al", 0.8556, 0.3982, 0.8147], ["O", 0.4798, 0.9283, 0.886], ["O", 0.9145, 0.1602, 0.7701], ["Ba", 0.688, 0.0881, 0.7414], ["O", 0.1619, 0.8196, 0.9609], ["Ba", 0.2639, 0.0414, 0.9351], ["Ba", 0.1007, 0.4134, 0.8587], ["Ba", 0.9632, 0.6054, 0.7613], ["O", 0.3741, 0.1672, 0.6582], ["O", 0.8026, 0.6162, 0.5965], ["O", 0.3033, 0.045, 0.8718], ["Al", 0.9756, 0.2745, 0.7967], ["O", 0.4139, 0.8822, 0.7402], ["O", 0.889, 0.5335, 0.7007], ["Al", 0.1289, 0.9057, 0.7923], ["O", 0.506, 0.1968, 0.9106], ["O", 0.9804, 0.8885, 0.6608], ["Ba", 0.3011, 0.5622, 0.7902], ["O", 0.4982, 0.0434, 0.9633], ["O", 0.4782, 0.1256, 0.7628], ["O", 0.3157, 0.0579, 0.7137], ["O", 0.3379, 0.6409, 0.9611], ["Ba", 0.1196, 0.6177, 0.9296], ["Ba", 0.0786, 0.1055, 0.7426], ["Al", 0.2319, 0.239, 0.7997], ["O", 0.3869, 0.2971, 0.8179], ["O", 0.1477, 0.325, 0.5972], ["Ba", 0.1401, 0.1011, 0.6286], ["O", 0.3073, 0.6807, 0.6978], ["Al", 0.3427, 0.9919, 0.7448], ["O", 0.599, 0.2917, 0.6987], ["O", 0.9857, 0.9999, 0.9615], ["O", 0.1321, 0.8698, 0.5965], ["O", 0.0033, 0.4469, 0.7928], ["Al", 0.6467, 0.6967, 0.7442], ["Ba", 0.7633, 0.2197, 0.6649], ["O", 0.8009, 0.9713, 0.9175], ["Ba", 0.72, 0.7385, 0.6298], ["Ba", 0.2117, 0.776, 0.8553], ["O", 0.3184, 0.6219, 0.84], ["Al", 0.7103, 0.4825, 0.6963], ["O", 0.8614, 0.1789, 0.5941], ["Ba", 0.526, 0.3704, 0.7612], ["O", 0.6114, 0.5659, 0.8982], ["O", 0.8937, 0.3316, 0.9031], ["Ba", 0.8219, 0.9183, 0.795], ["O", 0.6058, 0.1953, 0.8602], ["O", 0.4735, 0.6577, 0.736], ["Al", 0.4418, 0.134, 0.6876], ["O", 0.1669, 0.9036, 0.7573], ["Ba", 0.0554, 0.444, 0.7024], ["O", 0.5811, 0.0462, 0.5941], ["Ba", 0.0093, 0.6534, 0.6255], ["O", 0.7076, 0.8762, 0.5922], ["O", 0.7495, 0.0171, 0.6405], ["O", 0.9514, 0.4692, 0.9636], ["Ba", 0.3693, 0.9682, 0.6211], ["O", 0.0155, 0.3727, 0.6427], ["Al", 0.3457, 0.709, 0.7317], ["O", 0.2669, 0.4864, 0.9031], ["O", 0.6584, 0.5284, 0.6661], ["O", 0.1283, 0.3038, 0.8133], ["O", 0.6609, 0.5694, 0.7221], ["O", 0.7265, 0.4023, 0.7952], ["Ba", 0.5042, 0.8654, 0.9356], ["O", 0.6681, 0.5341, 0.9737], ["Ba", 0.7299, 0.604, 0.8218], ["Ba", 0.0509, 0.2595, 0.9234], ["Ba", 0.5632, 0.3661, 0.6211], ["O", 0.7728, 0.872, 0.738], ["O", 0.3523, 0.18, 0.5974], ["Ba", 0.7929, 0.9226, 0.686], ["O", 0.4861, 0.9972, 0.6791], ["Ba", 0.4886, 0.1278, 0.8147], ["O", 0.5098, 0.7411, 0.6621], ["O", 0.2495, 0.8987, 0.8131], ["O", 0.8299, 0.1418, 0.9636], ["O", 0.3287, 0.7388, 0.5928], ["O", 0.9034, 0.5106, 0.8418], ["Ba", 0.7561, 0.4343, 0.8826], ["O", 0.0117, 0.7465, 0.8965], ["O", 0.9549, 0.771, 0.7975], ["O", 0.6406, 0.6498, 0.7778], ["Al", 0.7168, 0.0229, 0.6071], ["Ba", 0.5205, 0.712, 0.8706], ["Ba", 0.3137, 0.5735, 0.6239], ["O", 0.183, 0.5928, 0.7458], ["Al", 0.4022, 0.81, 0.6733], ["O", 0.3343, 0.2522, 0.9661], ["Ba", 0.3542, 0.2997, 0.8691], ["Al", 0.4731, 0.0869, 0.8827], ["Ba", 0.4379, 0.4864, 0.9371], ["Ba", 0.7082, 0.276, 0.9444], ["Al", 0.0003, 0.3342, 0.6088]]}, "structure_after_r2scan": {"lattice_angstrom": [[9.567, 5.524, 0.0], [-9.567, 5.524, 0.0], [0.0, 0.0, 50.221]], "sites_fractional": [["Ga", 0.0045, 0.5018, 0.5583], ["Ga", 0.1622, 0.835, 0.5623], ["Ga", 1.0, 0.999, 0.5516], ["Ga", 0.1688, 0.3351, 0.5603], ["Ga", 0.3342, 0.6799, 0.5593], ["Ga", 0.3363, 0.1651, 0.5615], ["Ga", 0.4996, 0.509, 0.5628], ["Ga", 0.6701, 0.8358, 0.5567], ["Ga", 0.5099, 0.002, 0.5599], ["Ga", 0.6696, 0.3376, 0.5511], ["Ga", 0.8276, 0.6597, 0.5614], ["Ga", 0.8409, 0.1744, 0.5567], ["N", 0.1637, 0.6725, 0.5459], ["N", 0.3378, 0.9993, 0.5479], ["N", 0.1708, 0.168, 0.5467], ["N", 0.3328, 0.5053, 0.5476], ["N", 0.5056, 0.8384, 0.5449], ["N", 0.5003, 0.3383, 0.5474], ["N", 0.6663, 0.6661, 0.5463], ["N", 0.8374, 0.0067, 0.544], ["N", 0.6716, 0.1708, 0.5449], ["N", 0.8381, 0.5022, 0.545], ["N", 0.9937, 0.8286, 0.546], ["N", 0.0064, 0.3367, 0.5448], ["Ga", 0.1667, 0.6681, 0.5076], ["Ga", 0.3336, 0.9989, 0.5086], ["Ga", 0.1691, 0.1692, 0.507], ["Ga", 0.3336, 0.5015, 0.5084], ["Ga", 0.4999, 0.8336, 0.5068], ["Ga", 0.4976, 0.3346, 0.5073], ["Ga", 0.6663, 0.6655, 0.5078], ["Ga", 0.8325, 0.0004, 0.5056], ["Ga", 0.6665, 0.1651, 0.506], ["Ga", 0.8364, 0.5026, 0.5063], ["Ga", 0.9994, 0.8301, 0.507], ["Ga", 0.0017, 0.3345, 0.5067], ["N", 0.0, 0.5, 0.4942], ["N", 0.1667, 0.8333, 0.4942], ["N", 0.0, 0.0, 0.4942], ["N", 0.1667, 0.3333, 0.4942], ["N", 0.3333, 0.6667, 0.4942], ["N", 0.3333, 0.1667, 0.4942], ["N", 0.5, 0.5, 0.4942], ["N", 0.6667, 0.8333, 0.4942], ["N", 0.5, 0.0, 0.4942], ["N", 0.6667, 0.3333, 0.4942], ["N", 0.8333, 0.6667, 0.4942], ["N", 0.8333, 0.1667, 0.4942], ["Ga", 0.0, 0.5, 0.4552], ["Ga", 0.1667, 0.8333, 0.4552], ["Ga", 0.0, 0.0, 0.4552], ["Ga", 0.1667, 0.3333, 0.4552], ["Ga", 0.3333, 0.6667, 0.4552], ["Ga", 0.3333, 0.1667, 0.4552], ["Ga", 0.5, 0.5, 0.4552], ["Ga", 0.6667, 0.8333, 0.4552], ["Ga", 0.5, 0.0, 0.4552], ["Ga", 0.6667, 0.3333, 0.4552], ["Ga", 0.8333, 0.6667, 0.4552], ["Ga", 0.8333, 0.1667, 0.4552], ["N", 0.1667, 0.6667, 0.4425], ["N", 0.3333, 1.0, 0.4425], ["N", 0.1667, 0.1667, 0.4425], ["N", 0.3333, 0.5, 0.4425], ["N", 0.5, 0.8333, 0.4425], ["N", 0.5, 0.3333, 0.4425], ["N", 0.6667, 0.6667, 0.4425], ["N", 0.8333, 1.0, 0.4425], ["N", 0.6667, 0.1667, 0.4425], ["N", 0.8333, 0.5, 0.4425], ["N", 0.0, 0.8333, 0.4425], ["N", 1.0, 0.3333, 0.4425], ["Ga", 0.1667, 0.6667, 0.4035], ["Ga", 0.3333, 1.0, 0.4035], ["Ga", 0.1667, 0.1667, 0.4035], ["Ga", 0.3333, 0.5, 0.4035], ["Ga", 0.5, 0.8333, 0.4035], ["Ga", 0.5, 0.3333, 0.4035], ["Ga", 0.6667, 0.6667, 0.4035], ["Ga", 0.8333, 1.0, 0.4035], ["Ga", 0.6667, 0.1667, 0.4035], ["Ga", 0.8333, 0.5, 0.4035], ["Ga", 0.0, 0.8333, 0.4035], ["Ga", 1.0, 0.3333, 0.4035], ["N", 0.0, 0.5, 0.3908], ["N", 0.1667, 0.8333, 0.3908], ["N", 0.0, 0.0, 0.3908], ["N", 0.1667, 0.3333, 0.3908], ["N", 0.3333, 0.6667, 0.3908], ["N", 0.3333, 0.1667, 0.3908], ["N", 0.5, 0.5, 0.3908], ["N", 0.6667, 0.8333, 0.3908], ["N", 0.5, 0.0, 0.3908], ["N", 0.6667, 0.3333, 0.3908], ["N", 0.8333, 0.6667, 0.3908], ["N", 0.8333, 0.1667, 0.3908], ["Ga", 0.0, 0.5, 0.3518], ["Ga", 0.1667, 0.8333, 0.3518], ["Ga", 0.0, 0.0, 0.3518], ["Ga", 0.1667, 0.3333, 0.3518], ["Ga", 0.3333, 0.6667, 0.3518], ["Ga", 0.3333, 0.1667, 0.3518], ["Ga", 0.5, 0.5, 0.3518], ["Ga", 0.6667, 0.8333, 0.3518], ["Ga", 0.5, 0.0, 0.3518], ["Ga", 0.6667, 0.3333, 0.3518], ["Ga", 0.8333, 0.6667, 0.3518], ["Ga", 0.8333, 0.1667, 0.3518], ["N", 0.1667, 0.6667, 0.3391], ["N", 0.3333, 1.0, 0.3391], ["N", 0.1667, 0.1667, 0.3391], ["N", 0.3333, 0.5, 0.3391], ["N", 0.5, 0.8333, 0.3391], ["N", 0.5, 0.3333, 0.3391], ["N", 0.6667, 0.6667, 0.3391], ["N", 0.8333, 1.0, 0.3391], ["N", 0.6667, 0.1667, 0.3391], ["N", 0.8333, 0.5, 0.3391], ["N", 0.0, 0.8333, 0.3391], ["N", 1.0, 0.3333, 0.3391], ["H", 0.3333, 1.0, 0.3188], ["H", 0.1667, 0.1667, 0.3188], ["H", 0.3333, 0.5, 0.3188], ["H", 0.5, 0.8333, 0.3188], ["H", 0.6667, 0.6667, 0.3188], ["H", 0.6667, 0.1667, 0.3188], ["H", 0.8333, 0.5, 0.3188], ["H", 0.0, 0.8333, 0.3188], ["H", 1.0, 0.3333, 0.3188], ["Ga", 0.9969, 0.4957, 0.9974], ["Ga", 0.1623, 0.8269, 0.9966], ["Ga", 0.9934, 0.9921, 0.9986], ["Ga", 0.1719, 0.3291, 0.0052], ["Ga", 0.3318, 0.6632, 0.9969], ["Ga", 0.3304, 0.1728, 0.9985], ["Ga", 0.5198, 0.4992, 0.0005], ["Ga", 0.6615, 0.8314, 0.0009], ["Ga", 0.4935, 0.0042, 0.9997], ["Ga", 0.6682, 0.3374, 0.0069], ["Ga", 0.8127, 0.65, 0.0006], ["Ga", 0.8332, 0.1615, 0.9991], ["N", 0.1648, 0.6609, 0.0114], ["N", 0.3238, 0.0008, 0.0119], ["N", 0.1589, 0.1572, 0.0135], ["N", 0.3427, 0.4977, 0.0111], ["N", 0.4945, 0.8345, 0.0118], ["N", 0.4979, 0.328, 0.0146], ["N", 0.6633, 0.671, 0.0155], ["N", 0.831, 0.9973, 0.0132], ["N", 0.6704, 0.169, 0.0128], ["N", 0.837, 0.5002, 0.0144], ["N", 0.9898, 0.8219, 0.0105], ["N", 0.0023, 0.3301, 0.0117], ["Ga", 0.1667, 0.6665, 0.0502], ["Ga", 0.3311, 0.9997, 0.0506], ["Ga", 0.1653, 0.1636, 0.0521], ["Ga", 0.3363, 0.5022, 0.0513], ["Ga", 0.4988, 0.8332, 0.0508], ["Ga", 0.4979, 0.3322, 0.053], ["Ga", 0.6669, 0.6681, 0.053], ["Ga", 0.8335, 0.9994, 0.0515], ["Ga", 0.6671, 0.1651, 0.052], ["Ga", 0.836, 0.5021, 0.0527], ["Ga", 0.9992, 0.8318, 0.0502], ["Ga", 0.9989, 0.3332, 0.0514], ["N", 0.0, 0.5, 0.0645], ["N", 0.1667, 0.8333, 0.0645], ["N", 0.0, 0.0, 0.0645], ["N", 0.1667, 0.3333, 0.0645], ["N", 0.3333, 0.6667, 0.0645], ["N", 0.3333, 0.1667, 0.0645], ["N", 0.5, 0.5, 0.0645], ["N", 0.6667, 0.8333, 0.0645], ["N", 0.5, 0.0, 0.0645], ["N", 0.6667, 0.3333, 0.0645], ["N", 0.8333, 0.6667, 0.0645], ["N", 0.8333, 0.1667, 0.0645], ["Ga", 0.0, 0.5, 0.1034], ["Ga", 0.1667, 0.8333, 0.1034], ["Ga", 0.0, 0.0, 0.1034], ["Ga", 0.1667, 0.3333, 0.1034], ["Ga", 0.3333, 0.6667, 0.1034], ["Ga", 0.3333, 0.1667, 0.1034], ["Ga", 0.5, 0.5, 0.1034], ["Ga", 0.6667, 0.8333, 0.1034], ["Ga", 0.5, 0.0, 0.1034], ["Ga", 0.6667, 0.3333, 0.1034], ["Ga", 0.8333, 0.6667, 0.1034], ["Ga", 0.8333, 0.1667, 0.1034], ["N", 0.1667, 0.6667, 0.1162], ["N", 0.3333, 1.0, 0.1162], ["N", 0.1667, 0.1667, 0.1162], ["N", 0.3333, 0.5, 0.1162], ["N", 0.5, 0.8333, 0.1162], ["N", 0.5, 0.3333, 0.1162], ["N", 0.6667, 0.6667, 0.1162], ["N", 0.8333, 1.0, 0.1162], ["N", 0.6667, 0.1667, 0.1162], ["N", 0.8333, 0.5, 0.1162], ["N", 0.0, 0.8333, 0.1162], ["N", 1.0, 0.3333, 0.1162], ["Ga", 0.1667, 0.6667, 0.1551], ["Ga", 0.3333, 1.0, 0.1551], ["Ga", 0.1667, 0.1667, 0.1551], ["Ga", 0.3333, 0.5, 0.1551], ["Ga", 0.5, 0.8333, 0.1551], ["Ga", 0.5, 0.3333, 0.1551], ["Ga", 0.6667, 0.6667, 0.1551], ["Ga", 0.8333, 1.0, 0.1551], ["Ga", 0.6667, 0.1667, 0.1551], ["Ga", 0.8333, 0.5, 0.1551], ["Ga", 0.0, 0.8333, 0.1551], ["Ga", 1.0, 0.3333, 0.1551], ["N", 0.0, 0.5, 0.1679], ["N", 0.1667, 0.8333, 0.1679], ["N", 0.0, 0.0, 0.1679], ["N", 0.1667, 0.3333, 0.1679], ["N", 0.3333, 0.6667, 0.1679], ["N", 0.3333, 0.1667, 0.1679], ["N", 0.5, 0.5, 0.1679], ["N", 0.6667, 0.8333, 0.1679], ["N", 0.5, 0.0, 0.1679], ["N", 0.6667, 0.3333, 0.1679], ["N", 0.8333, 0.6667, 0.1679], ["N", 0.8333, 0.1667, 0.1679], ["Ga", 0.0, 0.5, 0.2069], ["Ga", 0.1667, 0.8333, 0.2069], ["Ga", 0.0, 0.0, 0.2069], ["Ga", 0.1667, 0.3333, 0.2069], ["Ga", 0.3333, 0.6667, 0.2069], ["Ga", 0.3333, 0.1667, 0.2069], ["Ga", 0.5, 0.5, 0.2069], ["Ga", 0.6667, 0.8333, 0.2069], ["Ga", 0.5, 0.0, 0.2069], ["Ga", 0.6667, 0.3333, 0.2069], ["Ga", 0.8333, 0.6667, 0.2069], ["Ga", 0.8333, 0.1667, 0.2069], ["N", 0.1667, 0.6667, 0.2196], ["N", 0.3333, 1.0, 0.2196], ["N", 0.1667, 0.1667, 0.2196], ["N", 0.3333, 0.5, 0.2196], ["N", 0.5, 0.8333, 0.2196], ["N", 0.5, 0.3333, 0.2196], ["N", 0.6667, 0.6667, 0.2196], ["N", 0.8333, 1.0, 0.2196], ["N", 0.6667, 0.1667, 0.2196], ["N", 0.8333, 0.5, 0.2196], ["N", 0.0, 0.8333, 0.2196], ["N", 1.0, 0.3333, 0.2196], ["H", 0.3333, 1.0, 0.2399], ["H", 0.1667, 0.1667, 0.2399], ["H", 0.3333, 0.5, 0.2399], ["H", 0.5, 0.8333, 0.2399], ["H", 0.6667, 0.6667, 0.2399], ["H", 0.6667, 0.1667, 0.2399], ["H", 0.8333, 0.5, 0.2399], ["H", 0.0, 0.8333, 0.2399], ["H", 1.0, 0.3333, 0.2399], ["Ba", 0.7559, 0.0655, 0.8704], ["Ba", 0.0067, 0.918, 0.8708], ["O", 0.002, 0.4757, 0.5941], ["O", 0.7647, 0.8291, 0.8445], ["O", 0.6752, 0.8241, 0.9645], ["O", 0.2735, 0.2887, 0.7669], ["O", 0.1305, 0.0306, 0.7936], ["O", 0.491, 0.5168, 0.599], ["Ba", 0.1144, 0.8061, 0.6927], ["Ba", 0.7898, 0.6964, 0.9283], ["O", 0.845, 0.2084, 0.8226], ["Al", 0.8184, 0.976, 0.9511], ["O", 0.2448, 0.7473, 0.6533], ["Ba", 0.4527, 0.5152, 0.6898], ["O", 0.1281, 0.1684, 0.8881], ["O", 0.8761, 0.1527, 0.7028], ["Al", 0.8665, 0.3767, 0.8138], ["O", 0.4853, 0.8945, 0.8811], ["O", 0.9161, 0.1263, 0.7721], ["Ba", 0.6946, 0.0567, 0.7424], ["O", 0.161, 0.8212, 0.9608], ["Ba", 0.2433, 0.0383, 0.9342], ["Ba", 0.1082, 0.3812, 0.8606], ["Ba", 0.9644, 0.5745, 0.76], ["O", 0.3671, 0.1628, 0.6578], ["O", 0.7969, 0.6047, 0.5958], ["O", 0.2804, 0.9888, 0.8705], ["Al", 0.9796, 0.242, 0.7984], ["O", 0.4145, 0.8638, 0.7353], ["O", 0.8914, 0.519, 0.698], ["Al", 0.1423, 0.8789, 0.7887], ["O", 0.4797, 0.1093, 0.9128], ["O", 0.9856, 0.8727, 0.6602], ["Ba", 0.2977, 0.5295, 0.7879], ["O", 0.4985, 0.0469, 0.9652], ["O", 0.4852, 0.104, 0.7608], ["O", 0.3188, 0.0527, 0.713], ["O", 0.3328, 0.6418, 0.9612], ["Ba", 0.1141, 0.6184, 0.9288], ["Ba", 0.0831, 0.0852, 0.7421], ["Al", 0.2399, 0.211, 0.7991], ["O", 0.3988, 0.2704, 0.8159], ["O", 0.1427, 0.317, 0.5968], ["Ba", 0.1313, 0.0869, 0.629], ["O", 0.3107, 0.6581, 0.696], ["Al", 0.3482, 0.975, 0.7424], ["O", 0.598, 0.2824, 0.696], ["O", 0.98, 0.996, 0.962], ["O", 0.1239, 0.8558, 0.5968], ["O", 0.0139, 0.4163, 0.7928], ["Al", 0.6492, 0.6773, 0.7433], ["Ba", 0.7581, 0.2014, 0.6659], ["O", 0.7984, 0.9518, 0.9168], ["Ba", 0.7084, 0.7274, 0.6283], ["Ba", 0.1843, 0.7315, 0.846], ["O", 0.308, 0.5875, 0.8379], ["Al", 0.7138, 0.472, 0.6943], ["O", 0.8554, 0.1786, 0.594], ["Ba", 0.5294, 0.3473, 0.7591], ["O", 0.5833, 0.5152, 0.8983], ["O", 0.8771, 0.2961, 0.9011], ["Ba", 0.8397, 0.8904, 0.7959], ["O", 0.5785, 0.1746, 0.8609], ["O", 0.4748, 0.6379, 0.7358], ["Al", 0.4383, 0.1252, 0.6862], ["O", 0.1678, 0.8788, 0.7531], ["Ba", 0.0584, 0.4283, 0.6987], ["O", 0.577, 0.0413, 0.5948], ["Ba", 0.9927, 0.6434, 0.6285], ["O", 0.7109, 0.8766, 0.5914], ["O", 0.7549, 0.0087, 0.6399], ["O", 0.947, 0.4563, 0.963], ["Ba", 0.3596, 0.9547, 0.6217], ["O", 0.0109, 0.3617, 0.643], ["Al", 0.3463, 0.6874, 0.7301], ["O", 0.2517, 0.5017, 0.9041], ["O", 0.6654, 0.5223, 0.6642], ["O", 0.1286, 0.2611, 0.8152], ["O", 0.6634, 0.5545, 0.7203], ["O", 0.7394, 0.38, 0.7934], ["Ba", 0.4932, 0.8724, 0.9348], ["O", 0.667, 0.5262, 0.974], ["Ba", 0.7282, 0.5727, 0.8199], ["Ba", 0.043, 0.2551, 0.9265], ["Ba", 0.5551, 0.3523, 0.6215], ["O", 0.7729, 0.8531, 0.737], ["O", 0.3445, 0.1694, 0.5972], ["Ba", 0.7958, 0.9032, 0.6854], ["O", 0.4753, 0.9839, 0.6765], ["Ba", 0.5019, 0.1012, 0.8123], ["O", 0.5114, 0.7325, 0.6605], ["O", 0.2731, 0.8689, 0.8057], ["O", 0.817, 0.1277, 0.9627], ["O", 0.336, 0.7356, 0.593], ["O", 0.9137, 0.4921, 0.8404], ["Ba", 0.7688, 0.4258, 0.881], ["O", 0.9649, 0.6974, 0.8982], ["O", 0.973, 0.7417, 0.797], ["O", 0.6501, 0.6267, 0.7764], ["Al", 0.7155, 0.019, 0.6071], ["Ba", 0.5081, 0.6804, 0.8688], ["Ba", 0.3048, 0.5636, 0.6243], ["O", 0.1836, 0.5699, 0.7437], ["Al", 0.4, 0.7951, 0.6724], ["O", 0.3243, 0.2505, 0.9663], ["Ba", 0.3714, 0.2625, 0.8676], ["Al", 0.4516, 0.0354, 0.8809], ["Ba", 0.4108, 0.4794, 0.9363], ["Ba", 0.6932, 0.262, 0.9427], ["Al", 0.9977, 0.3293, 0.6089]]}, "definitions": "The barrier for holes is the channel's valence edge less the insulator's, and that for electrons is the insulator's conduction edge less the channel's. By our own rule, the glass's valence edge passes over one filled level for every 20 anions, which in oxides usually puts it 0.2 to 0.7 eV under the highest, and with nitrogen can put it further. Its conduction edge passes over up to as many empty levels that are spread over fewer than ten atoms.", "run_times": ["r²SCAN and HSE06 on the channel's crystal (4 atoms): 11 s on 16 vCPUs (Intel Xeon).", "melt, quench and vibrations of the glass with PET-MAD, 6 runs (99 atoms): 1,815 to 1,906 s each on 4 vCPUs (AMD EPYC).", "r²SCAN relaxation of the glass in the DFT code, 6 runs (99 atoms): 139 to 745 s each on 16 vCPUs (AMD EPYC, Intel Xeon).", "levels of the glass in the DFT code, once with HSE06 and twice with dielectric-dependent PBE0, 6 runs (99 atoms): 243 to 497 s each on 16 vCPUs (AMD EPYC, Intel Xeon).", "melt and quench of the insulator on the channel with PET-MAD, 10 runs (278 atoms): 665 to 1,303 s each on 16 vCPUs (AMD EPYC, Intel Xeon).", "r²SCAN relaxation of the stack in the DFT code, 10 runs (368 atoms): 548 to 1,265 s each on 16 vCPUs (AMD EPYC, Intel Xeon)."]}